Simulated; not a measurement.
{"formula": "CsCuPaSe3", "space_group": "Cmcm", "property": "refractive index and optical absorption", "method": {"name": "r²SCAN+rVV10 by independent particles, moved to HSE06's gap, without excitons, local fields, phonons or spin–orbit coupling", "program": "dft", "known_error": "We have no test on magnets, and in our tests on 54 other crystals with direct gaps over 1.2 eV, it missed the refractive index measured below the gap by 3% on average."}, "notes": ["Spin–orbit coupling, which is left out, splits a partly filled f shell, and may change the gap and this spectrum markedly.", "The onsets share the error of HSE06's gap. We have no test on such magnets, and in our tests on four magnetic dioxides of actinides HSE06 missed the measured gap by 0.3 eV on average.", "The remaining notes are on the crystal's structure and ground state.", "Few compounds of Pa have been made, so a missing competing phase is likelier than usual.", "A partly filled 5f shell has several states in r²SCAN, and a calculation can end in one that is up to 0.1 eV per atom above the lowest, with another gap and another ranking of the magnetic orders.", "r²SCAN puts the filled 5f levels of protactinium too high and the empty ones too low, so the real gap may be much wider than r²SCAN's.", "With spin–orbit coupling a gap in r²SCAN+rVV10 is usually too narrow, so it needn't be nearer the real one than the gap without.", "r²SCAN+rVV10 can choose the wrong magnetic order, or give one to a crystal that really has none."], "caution": "Some of these results are doubtful; see the notes after them.", "structure": {"cell": {"a": 4.165, "b": 15.676, "c": 10.797}, "sites": [["Cs", "4c", 0, 0.2584, 0.25], ["Cu", "4c", 0, 0.534, 0.25], ["Pa", "4a", 0, 0, 0], ["Se", "4c", 0, 0.9439, 0.25], ["Se", "8f", 0, 0.3808, 0.5608]], "relaxed_in": "r²SCAN+rVV10", "starting_structure": "a calculated one from the Open Quantum Materials Database"}, "values": {"refractive_index_at_long_wavelengths": 2.34, "electronic_permittivity": 5.46, "refractive_index_at_589_nm": 2.52, "refractive_index_at_589_nm_by_polarisation": {"along a": 2.59, "along b": 2.3, "along c": 2.66}, "birefringence_at_long_wavelengths": 0.219, "birefringence_at_589_nm": 0.361, "abbe_number": null, "onset_of_direct_absorption_at_1_per_μm_eV": 2.2, "onset_above_band_gap_eV": 0.08, "onset_of_direct_absorption_at_10_per_μm_eV": 3.74, "direct_absorption_at_589_nm_per_μm": 0, "efficiency_of_an_ideal_solar_cell_0.5_μm_thick_by_direct_absorption_percent": 15.6}, "ground_state": {"method": "r²SCAN+rVV10", "program": "dft", "energy_above_hull_meV_per_atom": 0, "magnetic_order": "antiferromagnetic"}, "notes_on_the_results": {"notes": ["Every transition is moved up by 1.36 eV, which makes the least direct gap 2.15 eV, as in HSE06. The band gap in HSE06 is 2.12 eV, and without phonons nothing is absorbed between the two.", "The transition across r²SCAN+rVV10's least direct gap is forbidden or nearly so: its Kane energy 2|p|²/m is under 0.01 eV. The first transition at that point whose mean Kane energy is 1 eV or more lies 2.81 eV higher.", "Some polarisation reaches 1 per μm at 2.15 eV, and at 2.76 eV all of them do, a spread of 0.61 eV. By axis, it is first reached at 2.21 eV along a, 2.76 eV along b and 2.15 eV along c. In between, the strongest absorption falls back to 1.6 per μm, at 2.22 eV.", "Up to 9 eV, the mean ε₂, smoothed by 0.1 eV, has peaks of 0.65 at 2.4 eV, 6.0 at 4.7 eV, 5.6 at 5.8 eV and 5.9 at 6.6 eV.", "The mean index doesn't rise from 656 nm to 486, where it is 2.45 and 2.45, so it has no Abbe number.", "Sunlight (AM1.5G) offers 12.1 mA/cm² above the band gap of 2.12 eV, of which a film 500 nm thick on a mirror, with no reflection at its front, absorbs 9.4. With only the radiative loss of a perfect absorber with that gap, a film's efficiency would be 15.6%. That is as uncertain as the absorption near the edge.", "The shift exceeds the gap that it corrects, so the strength of the absorption near the edge is uncertain. Where that absorption is strong, the index is uncertain too, even at long wavelengths. In a magnet one shift for all transitions is crude, and those within an ion's own shell, which colour many such crystals, are missing. With Pa, spin–orbit coupling could lower the edge by anything from almost nothing to about 1.2 eV, and no value from this spectrum is corrected for that. If p, d or f levels of Pa form a band edge, spin–orbit coupling mixes them, which can brighten a weak or forbidden transition, though not one that parity forbids, and can shrink the spread between polarisations. r²SCAN+rVV10 misplaces the f levels of Pa, so the transitions from or to them are unreliable.", "The remaining notes are on the crystal's structure and ground state.", "The ground state's moments on protactinium are the spins alone, without the orbital moments that spin–orbit coupling brings. The real moments on protactinium, and their order, may be quite different, or they may vanish.", "The ground state's band edges weren't searched for again with spin–orbit coupling, so its gap with that may be too wide."]}, "run_times": {"this_property": ["HSE06 single point with band energies, 2 runs (24 atoms, 12 k-points, bands at 8 k-points, spin-polarised): 12 to 18 min each on 32 vCPUs.", "PBEsol+U single point, 2 runs (24 atoms, 4 k-points, spin-polarised): 27 s to 9.2 min each on 4 vCPUs (Intel Xeon).", "PBEsol+U search for the lowest filling of the orbitals (24 atoms, 4 k-points, spin-polarised, light settings): 4.2 min on 4 vCPUs (Intel Xeon).", "r²SCAN+rVV10 single point with independent-particle optics (24 atoms, 60 k-points, 172 empty bands, k·p interpolation between the k-points, spin-polarised): 55 min on 32 vCPUs (Intel Xeon).", "r²SCAN+rVV10 single point with independent-particle optics (24 atoms, 60 k-points, 1 k-point for the optics, 86 empty bands, spin-polarised): 13 min on 16 vCPUs (Intel Xeon).", "Together these used 50 vCPU-hours."]}}